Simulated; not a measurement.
{"formula": "Rb2NaCo(CN)6", "space_group": "P2_1/c", "property": "phonon spectrum", "method": {"name": "harmonic phonons by finite displacements in r²SCAN", "program": "The DFT code for the forces and phonopy 4.13 for the interpolation, with our own scripts for the force constants and sums", "known_error": "In our tests of r²SCAN on insulators without moments, the highest optical frequency at Γ, without any longitudinal shift, was typically 1.3% from the measured one (91 crystals) and the entropy at 298 K 1.2% (62), with nine in ten within about 6 and 4%, but one soft polar mode was 30% too low."}, "notes": ["The force constants are from frozen waves at 8 distinct wavevectors, on a superlattice that is at least 14 Å across.", "The LO–TO splitting is from Born charges and ε∞ found by perturbation theory with r²SCAN.", "The sums over the modes are given whether or not the crystal survives to each temperature, and leave out anharmonicity and thermal expansion.", "An instability between the calculated wavevectors could be missed, as could a weak one to a uniform strain.", "The Debye temperature is that of a Debye spectrum with the same mean frequency, and can lie far from the usual one, which rests on the sound waves.", "The dispersion's lines are in the reciprocal axes of the conventional cell, and run from Γ up to the wave that doubles the primitive cell. A point with * is interpolated, which is least sure for the lowest branches, and can make a real mode imaginary. At ζ = 0 the longitudinal modes have their shift for that direction. Only the lowest and the highest modes are listed, and … stands for the rest.", "Wavevectors q are in the reciprocal axes of the conventional cell.", "The remaining notes are on the crystal's structure and ground state.", "The gap in r²SCAN is typically 20 to 30% too narrow, by our tests.", "r²SCAN puts the magnetic metals Cr, Fe and Co too low in energy beside many of their compounds, so this crystal's energy above the hull may be too high."], "structure": {"cell": {"a": 7.199, "b": 7.654, "c": 12.594, "beta": 124.1}, "sites": [["Rb", "4e", 0.2237, 0.0731, 0.7484], ["Na", "2a", 0, 0, 0], ["Co", "2d", 0.5, 0, 0.5], ["C", "4e", 0.2563, 0.1349, 0.4676], ["C", "4e", 0.3279, 0.7033, 0.9608], ["C", "4e", 0.4, 0.0192, 0.3277], ["N", "4e", 0.1035, 0.2186, 0.4454], ["N", "4e", 0.2181, 0.6721, 0.4353], ["N", "4e", 0.3366, 0.0343, 0.2205]], "relaxed_in": "r²SCAN", "starting_structure": "a calculated one from the Materials Project"}, "values": {"has_imaginary_modes": false, "highest_frequency_cm-1": 2214, "optical_frequencies_at_gamma_cm-1": [35, 50, 50, 51, 53, 55, 58, 59, 66, 70, 71, 73, 77, 80, 80, 82, 87, 90, 111, 112, 115, 116, 116, 121, 126, 132, 139, 143, 146, 146, 151, 154, 156, 164, 166, 170, 173, 176, 180, 190, 191, 195, 196, 208, 219, 347, 347, 350, 351, 353, 356, 425, 425, 427, 427, 431, 432, 433, 433, 435, 435, 440, 441, 465, 465, 466, 466, 472, 472, 507, 508, 512, 512, 514, 515, 586, 587, 588, 589, 590, 591, 2176, 2176, 2178, 2178, 2180, 2182, 2187, 2188, 2190, 2193, 2214, 2214], "frequencies_at_zone_boundary_cm-1": {"q = (0, 0, 1/2)": [23, 23, 29, 29, 48, 48, 50, 50, 57, 57, 66, 66, 71, 71, 76, 76, 77, 77, 93, 93, 98, 98, 114, 114, 119, 119, 125, 125, 137, 137, 143, 143, 151, 151, 161, 161, 167, 167, 172, 172, 176, 176, 192, 192, 195, 195, 213, 213, 347, 347, 350, 350, 354, 354, 425, 425, 427, 427, 433, 433, 434, 434, 435, 435, 441, 441, 465, 465, 466, 466, 472, 472, 507, 507, 512, 512, 514, 514, 587, 587, 589, 589, 591, 591, 2176, 2176, 2178, 2178, 2184, 2184, 2188, 2188, 2192, 2192, 2214, 2214], "q = (1/2, 0, 1/2)": [34, 34, 40, 40, 46, 46, 49, 49, 55, 55, 64, 64, 70, 70, 81, 81, 84, 84, 89, 89, 98, 98, 105, 105, 118, 118, 127, 127, 133, 133, 140, 140, 154, 154, 158, 158, 168, 168, 175, 175, 177, 177, 187, 187, 201, 201, 213, 213, 347, 347, 351, 351, 354, 354, 427, 427, 428, 428, 431, 431, 433, 433, 436, 436, 440, 440, 465, 465, 466, 466, 472, 472, 507, 507, 512, 512, 515, 515, 587, 587, 589, 589, 591, 591, 2176, 2176, 2180, 2180, 2181, 2181, 2189, 2189, 2192, 2192, 2214, 2214], "q = (0, 1/2, 1/2)": [35, 35, 38, 38, 45, 45, 53, 53, 60, 60, 61, 61, 80, 80, 85, 85, 86, 86, 92, 92, 93, 93, 109, 109, 110, 110, 132, 132, 133, 133, 145, 145, 150, 150, 160, 160, 162, 162, 166, 166, 184, 184, 188, 188, 192, 192, 217, 217, 347, 347, 351, 351, 354, 354, 427, 427, 428, 428, 433, 433, 434, 434, 435, 435, 440, 440, 465, 465, 466, 466, 472, 472, 508, 508, 512, 512, 515, 515, 587, 587, 589, 589, 591, 591, 2176, 2176, 2178, 2178, 2183, 2183, 2188, 2188, 2191, 2191, 2214, 2214], "q = (0, 1/2, 0)": [35, 35, 40, 40, 48, 48, 52, 52, 58, 58, 59, 59, 66, 66, 85, 85, 87, 87, 89, 89, 100, 100, 108, 108, 114, 114, 130, 130, 137, 137, 143, 143, 146, 146, 153, 153, 165, 165, 167, 167, 180, 180, 188, 188, 205, 205, 213, 213, 347, 347, 351, 351, 355, 355, 427, 427, 428, 428, 431, 431, 433, 433, 436, 436, 440, 440, 465, 465, 466, 466, 472, 472, 507, 507, 512, 512, 514, 514, 587, 587, 589, 589, 591, 591, 2176, 2176, 2180, 2180, 2181, 2181, 2189, 2189, 2191, 2191, 2214, 2214], "q = (1/2, 0, 0)": [36, 36, 37, 43, 45, 46, 51, 52, 53, 54, 56, 63, 76, 77, 78, 83, 87, 88, 93, 94, 97, 98, 109, 110, 111, 114, 124, 125, 130, 133, 141, 147, 148, 154, 157, 158, 167, 173, 175, 178, 181, 184, 184, 185, 194, 196, 210, 215, 347, 347, 351, 351, 353, 355, 427, 427, 428, 428, 432, 433, 434, 434, 434, 436, 439, 441, 465, 465, 466, 466, 472, 472, 507, 508, 512, 512, 514, 515, 586, 587, 588, 589, 591, 591, 2176, 2176, 2178, 2179, 2182, 2183, 2188, 2189, 2191, 2192, 2214, 2214], "q = (1/2, 1/2, 1/2)": [37, 37, 40, 40, 45, 45, 48, 48, 57, 57, 66, 66, 71, 71, 77, 77, 82, 82, 88, 88, 100, 100, 107, 107, 119, 119, 124, 124, 133, 133, 136, 136, 144, 144, 155, 155, 167, 167, 172, 172, 179, 179, 193, 193, 204, 204, 213, 213, 347, 347, 352, 352, 354, 354, 425, 425, 426, 426, 432, 432, 434, 434, 436, 436, 440, 440, 465, 465, 466, 466, 472, 472, 507, 507, 511, 511, 515, 515, 587, 587, 589, 589, 591, 591, 2177, 2177, 2179, 2179, 2181, 2181, 2189, 2189, 2192, 2192, 2214, 2214], "q = (1/2, 1/2, 0)": [40, 40, 43, 43, 44, 44, 49, 49, 53, 53, 58, 58, 78, 78, 80, 80, 87, 87, 89, 89, 93, 93, 103, 103, 122, 122, 130, 130, 130, 130, 138, 138, 151, 151, 154, 154, 164, 164, 173, 173, 176, 176, 197, 197, 201, 201, 207, 207, 347, 347, 352, 352, 354, 354, 426, 426, 426, 426, 434, 434, 434, 434, 436, 436, 440, 440, 465, 465, 466, 466, 472, 472, 507, 507, 511, 511, 514, 514, 587, 587, 589, 589, 591, 591, 2177, 2177, 2179, 2179, 2181, 2181, 2190, 2190, 2191, 2191, 2214, 2214]}, "dispersion_cm-1": {"(ζ, 0, 0)": {"ζ = 0": [0, 0, 0, 35, 50, 50, 52, 53, 55, 58, 59, 67, 70, 71, 76, 80, 80, 82, "…", 2188, 2190, 2193, 2214, 2214], "ζ = 1/4*": [27, 28, 39, 39, 43, 48, 50, 52, 56, 59, 61, 65, 68, 73, 75, "…", 2188, 2188, 2191, 2193, 2214, 2214], "ζ = 1/2": [36, 36, 37, 43, 45, 46, 51, 52, 53, 54, 56, 63, 76, 77, 78, "…", 2189, 2191, 2192, 2214, 2214]}, "(0, ζ, 0)": {"ζ = 0": [0, 0, 0, 35, 50, 50, 51, 53, 56, 58, 59, 66, 70, 71, 73, 77, 80, 82, "…", 2188, 2190, 2193, 2214, 2214], "ζ = 1/4*": [20, 22, 37, 40, 50, 51, 52, 53, 53, 55, 60, 63, 69, 69, 74, 80, "…", 2189, 2190, 2193, 2214, 2214], "ζ = 1/2": [35, 35, 40, 40, 48, 48, 52, 52, 57, 57, 59, 59, 66, 66, 85, 85, 87, 87, 89, 89, 100, 100, 108, 108, 114, 114, 130, 130, 137, 137, "…", 2180, 2180, 2181, 2181, 2189, 2189, 2191, 2191, 2214, 2214]}, "(0, 0, ζ)": {"ζ = 0": [0, 0, 0, 35, 50, 50, 53, 55, 55, 58, 59, 70, 70, 71, 76, 80, 80, 82, "…", 2188, 2190, 2193, 2214, 2214], "ζ = 1/4*": [12, 15, 30, 31, 43, 49, 50, 53, 56, 59, 61, 69, 71, 73, 76, "…", 2188, 2191, 2193, 2214, 2214], "ζ = 1/2": [23, 23, 29, 29, 48, 48, 50, 50, 57, 57, 66, 66, 71, 71, 76, 76, 77, 77, 93, 93, 98, 98, 114, 114, 119, 119, 125, 125, 137, 137, "…", 2178, 2178, 2184, 2184, 2188, 2188, 2192, 2192, 2214, 2214]}}, "density_of_states": {"bin_width_cm-1": 200, "percent_of_modes": [47, 9, 31, 0, 0, 0, 0, 0, 0, 0, 10, 2]}, "mean_frequency_cm-1": 505, "mean_frequency_by_element_cm-1": {"Rb": 62, "Na": 175, "Co": 340, "C": 733, "N": 507}, "debye_temperature_of_the_mean_frequency_K": 969, "widest_gap_cm-1": 1584, "branch_groups": [{"branches": 48, "range_cm-1": [0, 224], "kinetic_energy_percent": {"N": 45, "Rb": 25, "Na": 12, "C": 11}}, {"branches": 6, "range_cm-1": [347, 356], "kinetic_energy_percent": {"C": 73, "N": 27}}, {"branches": 12, "range_cm-1": [425, 443], "kinetic_energy_percent": {"C": 48, "N": 46}}, {"branches": 6, "range_cm-1": [465, 472], "kinetic_energy_percent": {"C": 87, "N": 13}}, {"branches": 6, "range_cm-1": [507, 515], "kinetic_energy_percent": {"C": 91}}, {"branches": 6, "range_cm-1": [586, 592], "kinetic_energy_percent": {"C": 50, "Co": 41}}, {"branches": 10, "range_cm-1": [2176, 2193], "kinetic_energy_percent": {"C": 56, "N": 44}}, {"branches": 2, "range_cm-1": [2214, 2214], "kinetic_energy_percent": {"C": 57, "N": 43}}], "zero_point_energy_meV_per_atom": 93.9, "vibrational_free_energy_meV_per_atom": {"50 K": 93, "100 K": 90, "200 K": 75, "298 K": 53, "600 K": -51, "1000 K": -239}, "vibrational_entropy_J_per_K_mol_atoms": {"50 K": 3.9, "100 K": 9.5, "200 K": 18.5, "298 K": 25.4, "600 K": 39.3, "1000 K": 50.6}, "isochoric_heat_capacity_J_per_K_mol_atoms": {"50 K": 6.0, "100 K": 10.4, "200 K": 15.7, "298 K": 18.4, "600 K": 21.3, "1000 K": 22.9}, "isochoric_specific_heat_at_298_K_J_per_g_K": 0.718, "mean_on_site_force_constant_N_per_m": {"Rb": 23, "Na": 45, "Co": 597, "C": 741, "N": 624}, "rms_displacement_along_one_axis_at_298_K_Å": {"Rb": 0.187, "Na": 0.147, "Co": 0.127, "C": 0.147, "N": 0.188}, "rms_displacement_along_one_axis_at_0_K_Å": {"Rb": 0.061, "Na": 0.07, "Co": 0.046, "C": 0.069, "N": 0.085}, "rms_displacement_by_axis_at_298_K_Å": {"Rb": {"a": 0.188, "b": 0.171, "c": 0.198}, "Na": {"a": 0.151, "b": 0.144, "c": 0.146}, "Co": {"a": 0.132, "b": 0.122, "c": 0.128}, "C": {"a": 0.151, "b": 0.143, "c": 0.149}, "N": {"a": 0.188, "b": 0.183, "c": 0.192}}}, "ground_state": {"method": "r²SCAN", "program": "dft", "energy_above_hull_meV_per_atom": 46, "magnetic_order": "none"}, "notes_on_the_results": {"notes": ["The optical frequencies at Γ are without the shift of the longitudinal modes, which takes none above the highest.", "The zone's boundary is listed only where a wave doubles the cell. The softest mode there has 47% of its kinetic energy on Rb, 20% on N, 16% on C and 13% on Co, and moves the atoms mostly along a."]}, "run_times": {"this_property": ["r²SCAN single point, 227 runs: from 11 s (32 atoms, 32 k-points) to 39 s (64 atoms, 16 k-points) on 16 vCPUs, summing to 90 min.", "r²SCAN DFPT permittivity and Born charges with their ground state (32 atoms, 24 k-points, further k-points of its own for the field's response): 22 s on 16 vCPUs (AMD EPYC).", "phonopy, phonon spectrum and thermal properties from given force constants (32 atoms): 8 s on 4 vCPUs (AMD EPYC).", "phonopy, phonon density of states from given force constants (32 atoms): 4 s on 4 vCPUs (AMD EPYC).", "phonopy, phonon dispersion from given force constants (32 atoms): 2 s on 4 vCPUs (AMD EPYC).", "Together these used 24 vCPU-hours."]}}